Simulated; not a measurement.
{"formula": "EuScAs", "space_group": "I4/mmm", "property": "optical response and colour of a metal", "method": {"name": "r²SCAN", "program": "dft", "known_error": "In our tests on 21 metals, its reflectance near 633 nm missed the measured one by 4 percentage points in the median, but by 19 to 28 in copper, TiN and AuAl₂, and in an earlier test by 38 in VN."}, "notes": ["The spectrum is that of independent particles, without local fields or spin–orbit coupling. The free electrons' damping isn't calculated, but taken as 0.1 eV. The transitions between bands are smeared by 0.1 eV, and their lifetimes, which would smooth peaks and dips, are left out.", "A reflectance is a flat surface's at normal incidence, and the colour is that of its mirror reflection in daylight. They and ε are means over polarisations. The film is free-standing and has that mean ε, and the sunlight is AM1.5G. The sphere is far smaller than the wavelength, and a value for a range is a mean over photon energy.", "These are the figures of the magnetic order that is given, and can change much with that order. The plasma energy and colour can be far off if the moments are false. r²SCAN misplaces the f levels of Eu, so the transitions from or to them are unreliable.", "The lowest plasmon is taken as the first energy at which ε₁ rises through zero with an ε₂ under 2, or under 5 if that zero is sharp. The strongest peak of energy loss can lie far higher. Over 8 eV ε₁ often grazes zero, so the plasmon can be many eV wide, and another zero could have counted. Its energy hasn't been tested against measurement.", "The remaining notes are on the crystal's structure and ground state.", "r²SCAN can make the volume of a compound of divalent Eu 5% too small.", "r²SCAN can give a metal moments that are too large, or that the real one lacks, and can choose the wrong order."], "caution": "The crystal's structure or ground state is in some doubt; see the notes after the results.", "structure": {"cell": {"a": 4.316, "c": 15.817}, "sites": [["Eu", "4e", 0, 0, 0.1785], ["Sc", "4c", 0, 0.5, 0], ["As", "4e", 0, 0, 0.3801]], "relaxed_in": "r²SCAN", "starting_structure": "a guess, made by putting other elements into another crystal's structure, and relaxing or resizing it with learned potentials"}, "values": {"unscreened_plasma_energy_of_free_electrons_eV": 1.92, "least_unscreened_plasma_energy_over_polarisations_eV": 1.45, "polarisation_of_plasmon_and_onset": "across c", "lowest_plasmon_eV": 13.98, "interband_onset_eV": null, "reflectance_percent": {"450 nm": 39, "550 nm": 31, "633 nm": 31, "650 nm": 31}, "permittivity_at_633_nm": {"ε1": 7.5, "ε2": 7.3}, "interband_ε2": {"0.5 eV": 32, "0.75 eV": 17, "1 eV": 9.5, "1.25 eV": 7.3, "1.5 eV": 6.8, "2 eV": 7.3, "3 eV": 11, "5 eV": 9.0}, "colour_CIELAB": {"L*": 63, "a*": 4, "b*": -9, "C*": 10}, "sunlight_absorbed_by_an_opaque_piece_percent": 64, "daylight_through_a_10_nm_film_percent": 48, "width_of_hyperbolic_range_eV": 0.0, "absorption_of_a_small_sphere_in_water_um2_per_um3": {"400 to 700 nm": 11, "700 to 1350 nm": 8.6}, "mean_interband_ε2_from_800_to_2500_nm": 13}, "ground_state": {"method": "r²SCAN", "program": "dft", "energy_above_hull_meV_per_atom": 0, "magnetic_order": "ferromagnetic"}, "notes_on_the_results": {"notes": ["The free electrons' plasma energy is 1.92 eV (2.1 across c and 1.5 along c). The plasmon is given for light polarised across c, where the crystal conducts best. That polarisation's ε₁ first rises through zero at 0.97 eV, but with an ε₂ of 8.9 that is too damped to count as a plasmon. The lowest zero that is sharp, or has little loss, is the plasmon at 13.98 eV.", "Up to 8 eV, the mean ε₂ of the transitions between bands has local peaks of 13 at 2.9 eV and 10 at 4.8 eV. For light polarised across c, the ε₂ of the transitions between bands is already over 1 at 0.3 eV, the lowest energy that is looked at, so no onset is given. A clear window, in which it stays under 1 just above the plasmon, is looked for only where the plasmon lies under 5 eV.", "Between 0.5 and 5 eV, a small sphere of it in water absorbs with its most prominent peak at 3.25 eV, where its cross-section for each volume is 27 μm² per μm³ and ε is 1.2 + 6.6i for the polarisation that absorbs most. By 5 eV that cross-section has risen further, to 50. The sphere's plasmon needs ε₁ near −3.5 and a small ε₂.", "From 5.72 eV to 6.47 eV, ε₁ is negative for one polarisation and positive for another, and that is the widest of several such stretches. But to count as hyperbolic it has to be larger in size than ε₂ in both, and no such range is 0.05 eV wide. Within that stretch it comes nearest at 6.20 eV, where ε is −1.1 + 7.3i across c and 0.98 + 7.2i along c.", "The remaining notes are on the crystal's structure and ground state.", "r²SCAN puts europium's filled 4f states too high, which often closes a gap, and then makes its magnetic order unreliable. In that functional the crystal's electrons nearly fill whole bands, so the real one may well be a semiconductor."]}, "run_times": {"this_property": ["r²SCAN single point with independent-particle optics (6 atoms, 576 k-points, 129 bands, k·p interpolation between the k-points, spin-polarised): 92 s on 4 vCPUs (Intel Xeon)."]}}